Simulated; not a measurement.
{"formula": "ScTiCu4In2", "space_group": "P4/mmm", "property": "surface energy and work function", "of": {"face": "(0 0 1)", "terminations": ["2 Cu, with TiIn at 1.50 Å beneath it as cut", "ScIn, with 2 Cu at 1.64 Å beneath it as cut"]}, "method": {"name": "r²SCAN on a slab", "program": "dft", "known_error": "In our r²SCAN tests, work functions were 0.2 eV too low on average and up to 0.7 (37 faces of 16 crystals), and five elements' mean surface energies within 21% of measurement; compounds' are untested."}, "notes": ["The surface stress is rough: in our test on one face of a metal, it went from 0.8 to 1.9 N/m with the mesh and the thickness.", "The cut breaks 20.3 Cu–In (2.76 Å), 20.3 Sc–Cu (2.76 Å), 5.1 Sc–In (3.14 Å) and 5.1 Ti–In (3.14 Å) bonds per nm², for the two new faces together.", "The slab's two sides differ, so its energy and stress are their means, and any pair of numbers is in the order of the terminations.", "The slab is bare and stoichiometric. A learned potential (PET-OMat) chose its cut and starting positions, from which r²SCAN relaxed it, with its middle held. A reconstruction may have been missed, and no other thickness was tried."], "structure": {"cell": {"a": 4.437, "c": 6.281}, "sites": [["Sc", "1a", 0, 0, 0], ["Ti", "1d", 0.5, 0.5, 0.5], ["Cu", "4i", 0, 0.5, 0.2615], ["In", "1b", 0, 0, 0.5], ["In", "1c", 0.5, 0.5, 0]], "relaxed_in": "r²SCAN", "starting_structure": "a calculated one from the Open Quantum Materials Database", "slab": {"atoms": 16, "thickness_A": 12.6, "surface_cell": {"a": 4.44, "b": 4.44, "gamma": 90.0}}}, "values": {"mean_surface_energy_J_per_m2": 1.59, "work_function_eV": [4.53, 3.86], "mean_tensile_surface_stress_averaged_over_directions_N_per_m": 2.3, "outer_atoms_move_out_from_slab_middle_A": [{"Cu": -0.06}, {"Sc": 0.06, "In": 0.01}]}, "ground_state": {"method": "r²SCAN", "program": "dft", "energy_above_hull_meV_per_atom": 25, "magnetic_order": "none"}, "run_times": {"this_property": ["The learned potential PET-OMat, first guess at the structure, which DFT may not use (8 atoms): 8 s on 4 vCPUs (AMD EPYC).", "The learned potential PET-OMat, screening and relaxations of candidate slabs, 4 runs (at most 112 atoms): from 25 s (1 face) to 3.1 min (13 faces) on 16 vCPUs (AMD EPYC), summing to 5.1 min.", "r²SCAN relaxation in a fixed cell, 4 runs (cell with vacuum): from 22 s (16 atoms, 81 k-points, 4 steps) to 2.1 min (48 atoms, 25 k-points, 5 steps) on 16 vCPUs (Intel Xeon), summing to 5.1 min.", "r²SCAN single point, 4 runs: from 45 s (24 atoms, 104 k-points, cell with vacuum) to 75 s (48 atoms, 56 k-points, cell with vacuum) on 16 vCPUs, summing to 3.9 min.", "r²SCAN single point, 4 runs: from 33 s (8 atoms, 1,859 k-points) to 86 s (8 atoms, 1,872 k-points) on 4 vCPUs (Intel Xeon), summing to 4.2 min.", "Together these used 4.0 vCPU-hours.", "These runs were for 4 cuts of its faces together."]}}